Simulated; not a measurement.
{"formula": "Na4Bi2O5", "space_group": "P-1", "property": "orbital make-up of the electronic states", "method": {"name": "r²SCAN, with Löwdin's projections of the states", "program": "our DFT code", "known_error": "In our tests on 61 crystals, our DFT code and VASP agreed within 0.05 eV on a centre and 1 point on a share nine times in ten, but another choice of orbitals often changes a share by 10 to 60% of itself, and typically moves a centre by 0.1 eV, or by 0.3 for an early metal's d and 0.7 for a metal's p."}, "notes": ["Our DFT code projects the states on free atoms' orbitals, made orthogonal by Löwdin's method, and our own script averages over energy, so counts and shares are approximate.", "A shell's centre is the mean energy of the middle 80% of its filled states, over all its element's atoms, and its marks are the means around their 10% and 90% points. Its count includes its share of the bonds, so a formally empty shell has one too.", "What a shell has below the lowest energy that is counted, as in the 2s bands of N, O and F, is left out, so its count can be short.", "Energies are from the valence-band top, and states are counted down to −12 eV, or −17 for Bi 6s. A shell may have gaps between its marks, so its centre is a mean and needn't be a level. Weight in a distant band can pull a mark far out, and the centre too.", "The shares of the highest filled and the lowest empty state are means over any states that are degenerate with them. Those within 0.3 eV can differ, since a flatter band nearby can outweigh that state.", "The rest of the states lies in shells that aren't named, such as most elements' outer s, or in no orbital, as between the atoms. Most metals' empty p shells aren't projected on, so their neighbours' counts and shares take in part of that weight.", "These states are calculated without spin–orbit coupling, which would split Bi 6p."], "values": {"filled_shells": {"Bi 6s": {"electrons_per_atom": 1.5, "centre_eV": -8.51, "lower_mark_eV": -9.6, "upper_mark_eV": -2.1}, "Bi 6p": {"electrons_per_atom": 1.7, "centre_eV": -3.15, "lower_mark_eV": -4.6, "upper_mark_eV": -1.1}, "O 2p": {"electrons_per_atom": 5.1, "centre_eV": -1.91, "lower_mark_eV": -3.9, "upper_mark_eV": -0.8}}, "shares_within_0.3_eV_of_the_valence_band_top_percent": {"O 2p": 71, "Bi 6p": 13, "Bi 6s": 12, "the rest": 4}, "shares_within_0.3_eV_of_the_conduction_band_bottom_percent": {"Bi 6p": 49, "O 2p": 27, "Bi 6s": 3, "the rest": 20}, "shares_of_the_highest_filled_state_percent": {"O 2p": 70, "Bi 6s": 13, "Bi 6p": 13, "the rest": 4}, "shares_of_the_lowest_empty_state_percent": {"Bi 6p": 58, "O 2p": 25, "the rest": 17}}, "structure": {"cell": {"a": 5.121, "b": 8.729, "c": 8.892, "alpha": 103.06, "beta": 106.33, "gamma": 107.01}, "sites": [["Na", "2i", 0.0907, 0.0043, 0.1752], ["Na", "2i", 0.105, 0.7, 0.5379], ["Na", "2i", 0.1243, 0.3804, 0.8719], ["Na", "2i", 0.3788, 0.7962, 0.9516], ["Bi", "2i", 0.3577, 0.4361, 0.2662], ["Bi", "2i", 0.387, 0.1246, 0.6294], ["O", "2i", 0.1424, 0.2248, 0.0587], ["O", "2i", 0.2067, 0.8742, 0.379], ["O", "2i", 0.2189, 0.5465, 0.7059], ["O", "2i", 0.3551, 0.9756, 0.7742], ["O", "2i", 0.3675, 0.6202, 0.1458]], "relaxed_in": "r²SCAN", "starting_structure": "a calculated one from the Materials Project"}, "ground_state": {"method": "r²SCAN", "program": "our DFT code", "energy_above_hull_meV_per_atom": 12, "magnetic_order": "none"}, "notes_on_the_results": {"notes": ["The remaining notes are on the crystal's structure and ground state.", "Without spin–orbit coupling, a wide gap in r²SCAN of an oxide of Bi is typically within about 10% of the measured edge of absorption."]}, "run_times": {"this_property": ["Our DFT code, r²SCAN single point with density of states (22 atoms, 72 k-points, 588-point k-mesh for the density of states): 42 s on 16 vCPUs (AMD EPYC)."]}}